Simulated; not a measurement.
{"formula": "Ba3CaTi2O8", "space_group": "P-3m1", "property": "lattice thermal conductivity", "of": {"temperature_K": 300}, "method": {"name": "harmonic phonons by finite displacements in r²SCAN", "program": "Our DFT code for the forces and phonopy 4.13 for the interpolation, with our own scripts for the force constants and sums", "known_error": "In our tests of r²SCAN, 11 of 136 crystals with a measured structure had an imaginary mode, and in 7 crystals whose lowest mode was at 20i to 73i cm⁻¹, VASP's lay within 9 cm⁻¹ of it."}, "notes": ["The remaining notes are on the crystal's structure and ground state.", "In a wide-gap oxide of Ti, V, Nb, Ta, Mo or W, the gap in r²SCAN is typically 0 to 15% below the measured edge of absorption, by our tests."], "caution": "Some of these results are doubtful; see the notes after them.", "values": {"conductivity_W_per_m_K": null}, "structure": {"cell": {"a": 5.973, "c": 7.56}, "sites": [["Ba", "1a", 0, 0, 0], ["Ba", "2d", "1/3", "2/3", 0.3462], ["Ca", "1b", 0, 0, 0.5], ["Ti", "2d", "1/3", "2/3", 0.79], ["O", "2d", "1/3", "2/3", 0.0252], ["O", "6i", 0.1717, 0.8283, 0.6937]], "relaxed_in": "r²SCAN", "starting_structure": "a calculated one from the Alexandria database"}, "ground_state": {"method": "r²SCAN", "program": "our DFT code", "energy_above_hull_meV_per_atom": 9, "magnetic_order": "none"}, "notes_on_the_results": {"notes": ["No conductivity was calculated, since the Boltzmann equation needs every phonon to be real.", "There are imaginary modes at 4 of the 4 wavevectors that were calculated. The lowest calculated mode is 79i cm⁻¹ at Γ. It has 71% of its kinetic energy on O and 28% on Ba, and moves the atoms mostly perpendicular to c. O moves furthest. So the crystal would distort at 0 K, unless zero-point motion prevents it. Heat can make such a structure stable, which harmonic phonons can't show."]}, "run_times": {"this_property": ["Our DFT code, r²SCAN single point, 15 runs (14 atoms, 4×4×4 k-mesh): 6 to 21 s each on 4 vCPUs (AMD EPYC), summing to 3.3 min.", "Our DFT code, r²SCAN single point, 34 runs (28 atoms, 32 k-points): 12 to 17 s each on 16 vCPUs (AMD EPYC), summing to 7.8 min.", "Our DFT code, r²SCAN DFPT permittivity and Born charges with their ground state (14 atoms, 36 k-points, further k-points of its own for the field's response): 11 s on 16 vCPUs (AMD EPYC).", "phonopy, phonon spectrum and thermal properties from given force constants (14 atoms): 7 s on 4 vCPUs (Intel Xeon).", "phonopy, phonon density of states from given force constants (14 atoms): 4 s on 4 vCPUs (Intel Xeon).", "Together these used 2.4 vCPU-hours."]}}